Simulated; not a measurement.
{"formula": "Rb2KBiF6", "space_group": "Fm-3m", "property": "phonon spectrum", "method": {"name": "harmonic phonons by finite displacements in r²SCAN", "program": "Our DFT code for the forces and phonopy 4.13 for the interpolation, with our own scripts for the force constants and sums", "known_error": "In our tests of r²SCAN, 11 of 136 crystals with a measured structure had an imaginary mode, and in 7 crystals whose lowest mode was at 20i to 73i cm⁻¹, VASP's lay within 9 cm⁻¹ of it."}, "notes": ["The force constants are from frozen waves at 8 distinct wavevectors, on a superlattice that is at least 26 Å across.", "The LO–TO splitting is from Born charges and ε∞ found by perturbation theory in our DFT code with r²SCAN.", "The zone's boundary is listed only where a wave doubles the cell.", "The dispersion's lines are in the reciprocal axes of the conventional cell, and run from Γ up to the wave that doubles the primitive cell. At ζ = 0 the longitudinal modes have their shift for that direction.", "A negative frequency is an imaginary one.", "The vibrations are calculated without spin–orbit coupling, which can shift them with such heavy atoms.", "The remaining notes are on the crystal's structure and ground state.", "A real form can lie above another if it is made at high pressure or temperature. DFT can also misrank two forms, as r²SCAN puts rutile above anatase, and hcp Co above bcc.", "Without spin–orbit coupling, the gap in r²SCAN of a compound of Pb, Bi or Po can be far wider than the real one, as it is in PbTe and Bi₂Te₃.", "With spin–orbit coupling a gap in r²SCAN is usually too narrow, so it needn't be nearer the real one than the gap without."], "caution": "Some of these results are doubtful; see the notes after them.", "values": {"has_imaginary_modes": true, "most_imaginary_frequency_cm-1": -95, "most_imaginary_at": "Γ", "highest_frequency_cm-1": 483, "optical_frequencies_at_gamma_cm-1": [-95, -95, -95, -67, -67, -67, -39, -39, -39, -34, -34, -34, 81, 81, 81, 149, 149, 149, 188, 188, 188, 331, 331, 331, 394, 394, 483], "frequencies_at_zone_boundary_cm-1": {"X": [-94, -70, -70, -61, -61, -40, -40, 14, 24, 27, 27, 46, 52, 58, 58, 68, 68, 68, 102, 102, 163, 196, 196, 210, 335, 335, 349, 394, 432, 477], "L": [-83, -78, -78, -77, -77, -59, -40, -40, -19, -19, 24, 41, 59, 73, 73, 103, 103, 118, 125, 125, 147, 176, 176, 194, 323, 323, 400, 400, 421, 482]}, "dispersion_cm-1": {"(ζ, 0, 0)": {"ζ = 0": [-95, -95, -95, -67, -67, -39, -39, -39, -34, -34, -34, 0, 0, 0, 56, 81, 81, 84, 149, 149, 149, 188, 188, 188, 331, 331, 394, 394, 425, 483], "ζ = 1/2": [-94, -85, -85, -63, -63, -43, -43, -22, -20, -15, -15, 37, 37, 46, 61, 74, 74, 106, 130, 130, 156, 181, 193, 193, 333, 333, 373, 394, 430, 481], "ζ = 1": [-94, -70, -70, -61, -61, -40, -40, 14, 24, 27, 27, 46, 52, 58, 58, 68, 68, 68, 102, 102, 163, 196, 196, 210, 335, 335, 349, 394, 432, 477]}, "(ζ, ζ, 0)": {"ζ = 0": [-95, -95, -95, -67, -67, -39, -39, -39, -34, -34, -34, 0, 0, 0, 56, 81, 81, 84, 149, 149, 149, 188, 188, 188, 331, 331, 394, 394, 425, 483], "ζ = 1/2": [-85, -84, -79, -77, -54, -51, -42, -36, -31, 16, 30, 35, 52, 53, 68, 76, 100, 111, 130, 136, 137, 176, 186, 200, 323, 338, 377, 400, 427, 481], "ζ = 1": [-94, -70, -70, -61, -61, -40, -40, 14, 24, 27, 27, 46, 52, 58, 58, 68, 68, 68, 102, 102, 163, 196, 196, 210, 335, 335, 349, 394, 432, 477]}, "(ζ, ζ, ζ)": {"ζ = 0": [-95, -95, -95, -67, -67, -39, -39, -39, -34, -34, -34, 0, 0, 0, 56, 81, 81, 84, 149, 149, 149, 188, 188, 188, 331, 331, 394, 394, 425, 483], "ζ = 1/4": [-90, -90, -90, -69, -69, -48, -40, -40, -24, -15, -15, 40, 44, 44, 56, 90, 90, 100, 140, 140, 150, 183, 183, 190, 327, 327, 397, 397, 423, 482], "ζ = 1/2": [-83, -78, -78, -77, -77, -59, -40, -40, -19, -19, 24, 41, 59, 73, 73, 103, 103, 118, 125, 125, 147, 176, 176, 194, 323, 323, 400, 400, 421, 482]}}, "density_of_states": {"bin_width_cm-1": 25, "percent_of_modes": [3, 7, 10, 6, 5, 6, 1, 9, 1, 0, 0, 0, 1, 6, 2, 5, 1, 3, 0, 3], "percent_imaginary": 31.5}, "mean_frequency_cm-1": null, "zero_point_energy_meV_per_atom": null, "vibrational_entropy_J_per_K_mol_atoms": null, "isochoric_heat_capacity_J_per_K_mol_atoms": null}, "structure": {"cell": {"a": 9.486}, "sites": [["Rb", "8c", 0.25, 0.25, 0.25], ["K", "4a", 0, 0, 0], ["Bi", "4b", 0.5, 0.5, 0.5], ["F", "24e", 0.2633, 0, 0]], "relaxed_in": "r²SCAN", "starting_structure": "a measured one from the Crystallography Open Database"}, "ground_state": {"method": "r²SCAN", "program": "our DFT code", "energy_above_hull_meV_per_atom": 50, "magnetic_order": "none"}, "notes_on_the_results": {"notes": ["There are imaginary modes at 8 of the 8 wavevectors that were calculated. The lowest calculated mode is 95i cm⁻¹ at Γ. It has 100% of its kinetic energy on F. F moves furthest. So the crystal would distort at 0 K, unless zero-point motion prevents it. Heat can make such a structure stable, which harmonic phonons can't show.", "The optical frequencies at Γ are without the shift of the longitudinal modes, which takes none above the highest.", "The sums over the modes don't count as values, since they need every mode to be real. With every imaginary mode, which is 31.5% of all, taken as a real one of the same size, the sums over the zone give a mean frequency of 145 cm⁻¹, a zero-point energy of 27.0 meV per atom, and at 298 K an entropy of 45.2 and a heat capacity of 23.3 J/(K·mol of atoms). The lowest gap in the spectrum runs from 163 to 176 cm⁻¹.", "The remaining notes are on the crystal's structure and ground state.", "Another structure of this formula, one from Alexandria in space group P2_1/c, lies 43 meV per atom below the crystal."]}, "run_times": {"this_property": ["Our DFT code, r²SCAN single point, 13 runs: from 7 s (10 atoms, 4×4×4 k-mesh) to 28 s (20 atoms, 32 k-points) on 4 vCPUs (AMD EPYC), summing to 4.3 min.", "Our DFT code, r²SCAN single point, 25 runs (40 atoms, 16 k-points): 14 to 21 s each on 16 vCPUs, summing to 7.4 min.", "Our DFT code, r²SCAN DFPT permittivity and Born charges with their ground state (10 atoms, 4×4×4 k-mesh, further k-points of its own for the field's response): 18 s on 4 vCPUs (AMD EPYC).", "phonopy, phonon spectrum and thermal properties from given force constants (10 atoms): 3 s on 4 vCPUs (AMD EPYC).", "phonopy, phonon density of states from given force constants (10 atoms): 4 s on 4 vCPUs (AMD EPYC).", "phonopy, phonon dispersion from given force constants (10 atoms): 2 s on 4 vCPUs (AMD EPYC).", "Together these used 2.3 vCPU-hours."]}}